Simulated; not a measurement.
{"formula": "ZrFeAs2", "space_group": "P4/nmm", "property": "magnetocrystalline anisotropy and orbital moments", "method": {"name": "r²SCAN with spin–orbit coupling, in the projected form, by second variation, summed by tetrahedra", "program": "dft", "known_error": "On 20 ferromagnetic metals in our tests, given their measured structures and orders, it had the measured easy direction for 16 and the anisotropy constant within a factor of two for 10, but another order can reverse its sign. r²SCAN has no unique form for spins that can tilt. On 60 random magnets with small cells, in the DFT code but with smearing, older PAW data and coarser k-meshes, the spin–orbit part in its multicollinear form, which we trust less, differed from the projected form's by a median of 21%, and had the other sign for 6. In the projected form, second variation came within 10% of self-consistent runs for 56 of the 58 of those that had both."}, "notes": ["These values belong to the calculated collinear order, which may well not be the real one, and another order would have others.", "The anisotropy is for 0 K, and includes the dipolar energy. We haven't tested the orbital moments against measurements.", "The remaining notes are on the crystal's structure and ground state.", "r²SCAN puts the magnetic metals Cr, Fe and Co too low in energy beside many of their compounds, so one that has been made can seem unstable, most of all where that element is among its competing phases.", "In square sheets of Fe in tetrahedra, r²SCAN gives moments that are too large, and often a gap. Real crystals with such sheets are mostly metals, with smaller moments or, as in FeSe and LiFeAs, no magnetic order.", "r²SCAN can give a metal moments that are too large, or that the real one lacks, and can choose the wrong order."], "structure": {"origin_choice": 2, "cell": {"a": 3.743, "c": 9.641}, "sites": [["Zr", "2c", 0.25, 0.25, 0.2778], ["Fe", "2a", 0.75, 0.25, 0], ["As", "2b", 0.75, 0.25, 0.5], ["As", "2c", 0.25, 0.25, 0.824]], "relaxed_in": "r²SCAN", "starting_structure": "a calculated one from the Alexandria database"}, "values": {"anisotropy_constant_MJ_per_m3": -0.83, "anisotropy_energy_meV_per_magnetic_atom": -0.35, "easy_plane_at_right_angles_to": "c", "direction_is_clear_of_the_k_point_error": true, "orbital_moments_μB": {"spins along c": {"Zr": -0.007, "Fe": 0.065}, "spins along a": {"Zr": -0.008, "Fe": 0.073}}}, "ground_state": {"method": "r²SCAN", "program": "dft", "energy_above_hull_meV_per_atom": 35, "magnetic_order": "antiferromagnetic"}, "notes_on_the_results": {"notes": ["In the calculated order, spins are parallel out to 9.54 Å, and opposed in all of the Fe–Fe pairs at 9.64 Å and in all at 10.00 Å. The real crystal's pattern can be another.", "Spin–orbit coupling is added to the collinear state by second variation. In r²SCAN the spin moments within atomic spheres are Zr ±0.04, Fe ±2.83 μB.", "The spins lie in the plane at right angles to c. Along c they cost 0.351 meV per magnetic atom more, so K = −0.83 MJ/m³, to within about 0.03 from the k-points and how they are summed.", "In meV per magnetic atom, the energy along a less that along c is made of −0.200 from spin–orbit coupling in second variation with smearing, −0.005 from removing the smearing and −0.146 from the dipolar fields between the atoms (without a sample's shape). Half the change in each element's spin–orbit energy is Zr −0.021, Fe −0.099, As −0.078. That splits what two elements cause together equally between them, and would add up to the first part if second order were exact.", "Orbital moments are means over a site's atoms, projected on orthogonalised (Löwdin) atomic orbitals, in second variation, and positive where parallel to the atom's spin.", "The dipolar part is summed over the spin density of the run without spin–orbit coupling. It leaves out each atom's field on itself, taking an atom to be all the points that lie nearest to it. With touching spheres as the atoms, it would be −0.145 meV per magnetic atom, in place of −0.146.", "In its projected form, r²SCAN sees the spin density only along the direction that is being tested, so a tilt of the spins away from that direction has no exchange field.", "The finest k-mesh has 1,296 points. The directions' energies are summed on it by tetrahedra, which have no smearing but converge more slowly with the k-mesh. The density, the spin and orbital moments and the elements' shares have a Gaussian smearing of 0.1 eV. The PAW data and the cutoff, of 561 eV, are the defaults of the DFT code."]}, "run_times": {"this_property": ["r²SCAN single point (16 atoms, 162 k-points, spin-polarised): 14 s on 8 vCPUs (Intel Xeon).", "NumPy and SciPy, dipolar sum over the spin density: 5 s on 8 vCPUs (Intel Xeon).", "r²SCAN single point with force-theorem magnetic anisotropy, continued from the converged state, 2 runs (16 atoms, 162 k-points, spin-polarised): 75 s and 3.5 min (1,296-point k-mesh for the non-self-consistent bands) on 8 vCPUs (Intel Xeon).", "Together these used 41 vCPU-minutes."]}}